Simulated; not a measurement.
{"formula": "PrLuSe3", "space_group": "Cmcm", "property": "relaxed structure and ground state", "method": {"name": "HSEsol", "program": "our DFT code", "in_general": "The crystal is relaxed with density functional theory in our DFT code, a plane-wave PAW code, using HSEsol, a hybrid of PBEsol with a quarter of exact exchange at short range, with spin. DFT starts from a learned potential's guess (PET-MAD or PET-OMat) where that lies near the starting structure, and from the starting structure too where the guess goes far. A few collinear magnetic orders are tried wherever a moment survives, and the relaxation keeps the starting symmetry unless such an order lowers it. All this is at 0 K, for perfectly ordered crystals, without zero-point energy, spin–orbit coupling, a Hubbard U or long-range dispersion forces. Here r²SCAN relaxes each crystal first and searches its magnetic orders. HSEsol then relaxes it again on a coarser k-mesh, and its energy is corrected to the usual mesh by the change that r²SCAN shows between the two. In HSE06, where we tested it, that leaves an error of about 2 meV per atom in an insulator, and up to 20 in a metal. Where both functionals give a crystal no moments and a gap of over 0.15 eV, and r²SCAN shows that the coarser mesh displaces its structure, that is corrected in the same way.", "caveats": ["Holding 4f in the core can leave false steps in formation energy against La and Lu, which keep it in the valence. We haven't measured them in HSEsol. A frozen 4f shell overstates the lanthanides' contraction. In our r²SCAN tests against measured cells, insulators' volumes were typically 2% too large with Pr or Nd and 1 to 2% too small with Dy to Tm, against 0.5% too large with Y, La or Lu.", "HSEsol keeps HSE06's screening length, which HSE06's authors chose partly by its agreement with 13 solids' measured band gaps, and this crystal may have been among them.", "Our PAW files hold the 4f electrons of Pr in the core, as those of a trivalent ion, so its 4f moments and levels are left out unless a method treats that shell by name."]}, "notes": ["Pr is calculated as trivalent, with its 4f electrons held in the core, so their moment and levels are left out. Its PAW file is pslibrary's, regenerated by Quantum ESPRESSO 7.5's atomic code with an added f projector that was set by agreement with VASP.", "Holding 4f in the core can leave false steps in formation energy against La and Lu, which keep it in the valence. We haven't measured them in HSEsol. A frozen 4f shell overstates the lanthanides' contraction. In our r²SCAN tests against measured cells, insulators' volumes were typically 2% too large with Pr or Nd and 1 to 2% too small with Dy to Tm, against 0.5% too large with Y, La or Lu."], "structure": {"cell": {"a": 4.002, "b": 12.976, "c": 9.857}, "sites": [["Pr", "4c", 0, 0.2519, 0.25], ["Lu", "4a", 0, 0, 0], ["Se", "4c", 0, 0.915, 0.25], ["Se", "8f", 0, 0.3562, 0.5607]], "relaxed_in": "HSEsol", "starting_structure": "a measured one from the Crystallography Open Database", "before_relaxation": {"space_group": "Cmcm", "cell": {"a": 4.005, "b": 12.996, "c": 9.865}, "sites": [["Pr", "4c", 0, 0.2518, 0.25], ["Lu", "4a", 0, 0, 0], ["Se", "4c", 0, 0.9135, 0.25], ["Se", "8f", 0, 0.3562, 0.5623]]}}, "values": {"volume_Å3_per_atom": 25.59, "density_g_per_cm3": 7.17, "formation_energy_eV_per_atom": -2.144, "band_gap_eV": 0.98, "least_direct_gap_eV": 1.48, "magnetic_order_without_4f_moments": "none"}, "measured": ["Measured at 193 K: a = 4.005 Å, b = 12.996 Å and c = 9.865 Å (Jin et al., Inorganic Chemistry, 2007; COD 4338939). The relaxed volume is 0.3% smaller. In the measured cell, the relaxed fractional coordinates put every atom within 0.02 Å of its measured place."], "notes_on_the_results": {"notes": ["Relaxed PrLuSe₃: space group Cmcm, 10 atoms in the primitive cell, 25.59 Å³ per atom, 7.17 g/cm³", "Neighbours: Pr has 8 Se (2 at 2.91, 4 at 3.08 and 2 at 3.35 Å). Lu has 6 Se (2 at 2.70 and 4 at 2.80 Å) [LuSe₆ octahedron, angles 86 to 94°]. Se1 has 2 Lu at 2.70 Å and 2 Pr at 2.91 Å. Se2 has 2 Lu at 2.80 Å and 3 Pr (2 at 3.08 and 1 at 3.35 Å).", "Formation energy: −2.144 eV per atom, from double hcp Pr (space group P6_3/mmc), hcp Lu (space group P6_3/mmc, ferromagnetic in the lowest state that our search found in HSEsol, unlike the real metal) and trigonal Se (space group P3_121).", "Magnetism: no moments. Pr's 4f moment is left out, since its 4f electrons are held in the core.", "r²SCAN had relaxed the crystal to 26.36 Å³ per atom.", "Band gap (HSEsol): 0.98 eV, indirect, from Γ to the zone-boundary point k = (0, 1, 0). The least direct gap is 1.48 eV, at a point near k = (0, 0.67, 0). On this structure r²SCAN's gap is 0.70 eV, and its least direct gap is 1.17 eV. Here k is in the reciprocal axes of the conventional cell."]}, "run_times": {"this_calculation": ["Our DFT code, r²SCAN single point, 5 runs (10 atoms): from 7 s (48 k-points) to 37 s (192 k-points) on 4 vCPUs, summing to 82 s.", "Our DFT code, r²SCAN relaxation (10 atoms, 80 k-points, 5 steps): 13 s on 4 vCPUs (AMD EPYC).", "Our DFT code, HSEsol relaxation (10 atoms, 48 k-points, 6 steps): 7.9 min on 16 vCPUs (Intel Xeon).", "Our DFT code, r²SCAN single point with band energies (10 atoms, 96 k-points, bands at 99 k-points): 10 s on 16 vCPUs (Intel Xeon).", "Our DFT code, r²SCAN single point with band energies (10 atoms, 96 k-points, bands at 15 k-points): 9 s on 4 vCPUs (AMD EPYC).", "Our DFT code, HSEsol single point with band energies (10 atoms, 81 k-points, bands at 1 k-point): 73 s on 16 vCPUs (AMD EPYC).", "Together these used 2.6 vCPU-hours."]}}